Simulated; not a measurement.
{"material": "amorphous Al₀.₅Y₀.₅O₁.₀₉N₀.₂₇ on GaN", "family": "amorphous insulators on GaN and silicon carbide", "design": {"channel": "GaN", "host": "Y", "guest": "Al", "share": 0.5, "nitrogen": 0.2}, "what": "one periodic stack of amorphous Al₀.₅Y₀.₅O₁.₀₉N₀.₂₇ and GaN(0001), with two interfaces", "formula": "Al25Ga120Y25H18N136O60", "method": "Quenched from the melt with the learned potential PET-MAD, and partly relaxed in r²SCAN with the channel's inner planes held. The barriers use this stack's line-up, HSE06 edges for the channel, and dielectric-dependent PBE0 edges for the vibrating glass. The channel is two mirrored halves, whose backs are capped with hydrogen and face each other across a gap.", "check_against_measurements": {"summary": "Barriers for holes were compared with 18 photoemission values from three groups, mostly of simple oxides on GaN. A change of insulator within one group's values was 0.63 eV off, against 1.03 eV for predicting no change, but among the metal oxides alone it was hardly better than predicting no change. Barriers for electrons failed the same check (1.6 eV off, no better than no change), and oxynitrides, the interface's own dipole and the other properties are unchecked.", "properties": {"barrier for holes": {"bar": "missed, with an error in a change of 0.63 eV, where 0.5 was allowed and predicting no change gives 1.03", "least_change_taken_as_resolved": "0.65 eV"}}, "failed": {"barrier for electrons": "an error in a change of 1.63 eV, against a bar of 0.50 and 1.60 for predicting no change"}}, "known_limit": "Against 12 measured cases on GaN and SiC, ten of this method's conduction edges were within about 0.8 eV, as often high as low. MgO's was about 3 eV too low, and that of an oxide of Al and Ti 1.5 eV too high. So a change in the barrier for electrons between insulators was no better than predicting none.", "caveats": ["By our own rule, a cell is partly crystallised if its cations' strongest Bragg peak is over half a perfect crystal's. Glassy ones have 0.15 to 0.4 of it, and some lie between.", "The hybrid's gaps of these glasses can miss those of real films by about 2 eV either way. Silica's is 9.9 eV against a measured 8.9 (Afanas'ev and Stesmans, 2000), and MgO's barriers on GaN are 2.3 eV for holes and 0.1 for electrons, against a measured 1.2 and 2.8 (Supardan and colleagues, 2019)."], "against_photoemission": "This very pair wasn't compared. In the check's Al₂O₃ on GaN, the insulator's conduction edge over the channel's valence edge is 0.13 eV above the median of 3 series of measurements (whose values span 0.8 eV), and the barrier for holes is within 0.1 eV of the median of 2 series of measurements (whose values span 0.8 eV). In the check's Al₀.₆₄Ti₀.₃₆O₁.₆₈ on GaN, the insulator's conduction edge over the channel's valence edge is 1.55 eV above one group's measured value, and the barrier for holes is 0.66 eV above one group's measured value. Nitrogen moves the valence edge, and this design may miss by another amount.", "quench_ps": 13.8, "partly_crystallised": false, "strongest_bragg_peak_of_the_cations": 0.181, "barriers_ev": {"electrons": 1.324, "holes": 0.407}, "r2scan_gap_at_one_k_point_ev": 1.867, "largest_force_left_ev_angstrom": 0.047, "structure_from_learned_potential": {"lattice_angstrom": [[9.567, 5.524, 0.0], [-9.567, 5.524, 0.0], [0.0, 0.0, 46.323]], "sites_fractional": [["Ga", 0.9982, 0.4994, 0.6048], ["Ga", 0.1656, 0.8301, 0.6097], ["Ga", 0.0, 0.9997, 0.6055], ["Ga", 0.1672, 0.3428, 0.6058], ["Ga", 0.3359, 0.6751, 0.6053], ["Ga", 0.33, 0.1665, 0.5979], ["Ga", 0.4912, 0.4951, 0.6097], ["Ga", 0.6618, 0.8314, 0.6038], ["Ga", 0.5064, 0.0104, 0.6076], ["Ga", 0.6681, 0.3346, 0.6028], ["Ga", 0.8265, 0.6603, 0.606], ["Ga", 0.8361, 0.1687, 0.6021], ["N", 0.1655, 0.6684, 0.5922], ["N", 0.3309, 0.9983, 0.5933], ["N", 0.1653, 0.1721, 0.5917], ["N", 0.3347, 0.506, 0.5924], ["N", 0.4993, 0.8414, 0.5908], ["N", 0.4985, 0.3341, 0.5916], ["N", 0.6602, 0.66, 0.5927], ["N", 0.8332, 0.9976, 0.5914], ["N", 0.6684, 0.1694, 0.5901], ["N", 0.8329, 0.5013, 0.5907], ["N", 0.9981, 0.8297, 0.5936], ["N", 0.0025, 0.3368, 0.5903], ["Ga", 0.1667, 0.6672, 0.5501], ["Ga", 0.3331, 0.9968, 0.5497], ["Ga", 0.1645, 0.1676, 0.5488], ["Ga", 0.3343, 0.5014, 0.5502], ["Ga", 0.4998, 0.8343, 0.5494], ["Ga", 0.5014, 0.3357, 0.5488], ["Ga", 0.6656, 0.665, 0.5503], ["Ga", 0.833, 0.999, 0.5493], ["Ga", 0.6661, 0.1661, 0.5488], ["Ga", 0.8341, 0.5009, 0.549], ["Ga", 0.0, 0.8321, 0.5507], ["Ga", 0.0008, 0.3346, 0.5488], ["N", 0.0, 0.5, 0.5358], ["N", 0.1667, 0.8333, 0.5358], ["N", 0.0, 0.0, 0.5358], ["N", 0.1667, 0.3333, 0.5358], ["N", 0.3333, 0.6667, 0.5358], ["N", 0.3333, 0.1667, 0.5358], ["N", 0.5, 0.5, 0.5358], ["N", 0.6667, 0.8333, 0.5358], ["N", 0.5, 0.0, 0.5358], ["N", 0.6667, 0.3333, 0.5358], ["N", 0.8333, 0.6667, 0.5358], ["N", 0.8333, 0.1667, 0.5358], ["Ga", 0.0, 0.5, 0.4936], ["Ga", 0.1667, 0.8333, 0.4936], ["Ga", 0.0, 0.0, 0.4936], ["Ga", 0.1667, 0.3333, 0.4936], ["Ga", 0.3333, 0.6667, 0.4936], ["Ga", 0.3333, 0.1667, 0.4936], ["Ga", 0.5, 0.5, 0.4936], ["Ga", 0.6667, 0.8333, 0.4936], ["Ga", 0.5, 0.0, 0.4936], ["Ga", 0.6667, 0.3333, 0.4936], ["Ga", 0.8333, 0.6667, 0.4936], ["Ga", 0.8333, 0.1667, 0.4936], ["N", 0.1667, 0.6667, 0.4797], ["N", 0.3333, 1.0, 0.4797], ["N", 0.1667, 0.1667, 0.4797], ["N", 0.3333, 0.5, 0.4797], ["N", 0.5, 0.8333, 0.4797], ["N", 0.5, 0.3333, 0.4797], ["N", 0.6667, 0.6667, 0.4797], ["N", 0.8333, 1.0, 0.4797], ["N", 0.6667, 0.1667, 0.4797], ["N", 0.8333, 0.5, 0.4797], ["N", 0.0, 0.8333, 0.4797], ["N", 1.0, 0.3333, 0.4797], ["Ga", 0.1667, 0.6667, 0.4375], ["Ga", 0.3333, 1.0, 0.4375], ["Ga", 0.1667, 0.1667, 0.4375], ["Ga", 0.3333, 0.5, 0.4375], ["Ga", 0.5, 0.8333, 0.4375], ["Ga", 0.5, 0.3333, 0.4375], ["Ga", 0.6667, 0.6667, 0.4375], ["Ga", 0.8333, 1.0, 0.4375], ["Ga", 0.6667, 0.1667, 0.4375], ["Ga", 0.8333, 0.5, 0.4375], ["Ga", 0.0, 0.8333, 0.4375], ["Ga", 1.0, 0.3333, 0.4375], ["N", 0.0, 0.5, 0.4237], ["N", 0.1667, 0.8333, 0.4237], ["N", 0.0, 0.0, 0.4237], ["N", 0.1667, 0.3333, 0.4237], ["N", 0.3333, 0.6667, 0.4237], ["N", 0.3333, 0.1667, 0.4237], ["N", 0.5, 0.5, 0.4237], ["N", 0.6667, 0.8333, 0.4237], ["N", 0.5, 0.0, 0.4237], ["N", 0.6667, 0.3333, 0.4237], ["N", 0.8333, 0.6667, 0.4237], ["N", 0.8333, 0.1667, 0.4237], ["Ga", 0.0, 0.5, 0.3814], ["Ga", 0.1667, 0.8333, 0.3814], ["Ga", 0.0, 0.0, 0.3814], ["Ga", 0.1667, 0.3333, 0.3814], ["Ga", 0.3333, 0.6667, 0.3814], ["Ga", 0.3333, 0.1667, 0.3814], ["Ga", 0.5, 0.5, 0.3814], ["Ga", 0.6667, 0.8333, 0.3814], ["Ga", 0.5, 0.0, 0.3814], ["Ga", 0.6667, 0.3333, 0.3814], ["Ga", 0.8333, 0.6667, 0.3814], ["Ga", 0.8333, 0.1667, 0.3814], ["N", 0.1667, 0.6667, 0.3676], ["N", 0.3333, 1.0, 0.3676], ["N", 0.1667, 0.1667, 0.3676], ["N", 0.3333, 0.5, 0.3676], ["N", 0.5, 0.8333, 0.3676], ["N", 0.5, 0.3333, 0.3676], ["N", 0.6667, 0.6667, 0.3676], ["N", 0.8333, 1.0, 0.3676], ["N", 0.6667, 0.1667, 0.3676], ["N", 0.8333, 0.5, 0.3676], ["N", 0.0, 0.8333, 0.3676], ["N", 1.0, 0.3333, 0.3676], ["H", 0.3333, 1.0, 0.3456], ["H", 0.1667, 0.1667, 0.3456], ["H", 0.3333, 0.5, 0.3456], ["H", 0.5, 0.8333, 0.3456], ["H", 0.6667, 0.6667, 0.3456], ["H", 0.6667, 0.1667, 0.3456], ["H", 0.8333, 0.5, 0.3456], ["H", 0.0, 0.8333, 0.3456], ["H", 1.0, 0.3333, 0.3456], ["Ga", 0.0071, 0.5016, 0.0087], ["Ga", 0.1615, 0.8268, 0.9977], ["Ga", 0.0204, 0.0074, 0.0009], ["Ga", 0.1796, 0.3367, 0.9954], ["Ga", 0.3409, 0.6668, 0.0006], ["Ga", 0.3331, 0.165, 0.9998], ["Ga", 0.5051, 0.4968, 0.9986], ["Ga", 0.6717, 0.8342, 0.9988], ["Ga", 0.4973, 0.9962, 0.9986], ["Ga", 0.6727, 0.334, 0.0017], ["Ga", 0.8362, 0.674, 0.9987], ["Ga", 0.8314, 0.1624, 0.0007], ["N", 0.1745, 0.6688, 0.0146], ["N", 0.3287, 0.9942, 0.0129], ["N", 0.1763, 0.1792, 0.0152], ["N", 0.3385, 0.4997, 0.0135], ["N", 0.5057, 0.8349, 0.0137], ["N", 0.5054, 0.3329, 0.0147], ["N", 0.669, 0.6669, 0.0133], ["N", 0.8431, 0.9998, 0.0127], ["N", 0.666, 0.1637, 0.0141], ["N", 0.8409, 0.507, 0.014], ["N", 0.0021, 0.8315, 0.0142], ["N", 0.0054, 0.3317, 0.0122], ["Ga", 0.1703, 0.6701, 0.057], ["Ga", 0.3326, 0.9997, 0.0552], ["Ga", 0.1686, 0.1691, 0.0563], ["Ga", 0.3338, 0.4988, 0.0553], ["Ga", 0.5011, 0.834, 0.0557], ["Ga", 0.5, 0.3337, 0.0561], ["Ga", 0.6665, 0.6666, 0.0555], ["Ga", 0.8345, 0.9988, 0.0555], ["Ga", 0.6657, 0.1656, 0.0561], ["Ga", 0.8322, 0.5014, 0.0569], ["Ga", 0.0005, 0.8329, 0.056], ["Ga", 0.0016, 0.3306, 0.0563], ["N", 0.0, 0.5, 0.0699], ["N", 0.1667, 0.8333, 0.0699], ["N", 0.0, 0.0, 0.0699], ["N", 0.1667, 0.3333, 0.0699], ["N", 0.3333, 0.6667, 0.0699], ["N", 0.3333, 0.1667, 0.0699], ["N", 0.5, 0.5, 0.0699], ["N", 0.6667, 0.8333, 0.0699], ["N", 0.5, 0.0, 0.0699], ["N", 0.6667, 0.3333, 0.0699], ["N", 0.8333, 0.6667, 0.0699], ["N", 0.8333, 0.1667, 0.0699], ["Ga", 0.0, 0.5, 0.1121], ["Ga", 0.1667, 0.8333, 0.1121], ["Ga", 0.0, 0.0, 0.1121], ["Ga", 0.1667, 0.3333, 0.1121], ["Ga", 0.3333, 0.6667, 0.1121], ["Ga", 0.3333, 0.1667, 0.1121], ["Ga", 0.5, 0.5, 0.1121], ["Ga", 0.6667, 0.8333, 0.1121], ["Ga", 0.5, 0.0, 0.1121], ["Ga", 0.6667, 0.3333, 0.1121], ["Ga", 0.8333, 0.6667, 0.1121], ["Ga", 0.8333, 0.1667, 0.1121], ["N", 0.1667, 0.6667, 0.126], ["N", 0.3333, 1.0, 0.126], ["N", 0.1667, 0.1667, 0.126], ["N", 0.3333, 0.5, 0.126], ["N", 0.5, 0.8333, 0.126], ["N", 0.5, 0.3333, 0.126], ["N", 0.6667, 0.6667, 0.126], ["N", 0.8333, 1.0, 0.126], ["N", 0.6667, 0.1667, 0.126], ["N", 0.8333, 0.5, 0.126], ["N", 0.0, 0.8333, 0.126], ["N", 1.0, 0.3333, 0.126], ["Ga", 0.1667, 0.6667, 0.1682], ["Ga", 0.3333, 1.0, 0.1682], ["Ga", 0.1667, 0.1667, 0.1682], ["Ga", 0.3333, 0.5, 0.1682], ["Ga", 0.5, 0.8333, 0.1682], ["Ga", 0.5, 0.3333, 0.1682], ["Ga", 0.6667, 0.6667, 0.1682], ["Ga", 0.8333, 1.0, 0.1682], ["Ga", 0.6667, 0.1667, 0.1682], ["Ga", 0.8333, 0.5, 0.1682], ["Ga", 0.0, 0.8333, 0.1682], ["Ga", 1.0, 0.3333, 0.1682], ["N", 0.0, 0.5, 0.182], ["N", 0.1667, 0.8333, 0.182], ["N", 0.0, 0.0, 0.182], ["N", 0.1667, 0.3333, 0.182], ["N", 0.3333, 0.6667, 0.182], ["N", 0.3333, 0.1667, 0.182], ["N", 0.5, 0.5, 0.182], ["N", 0.6667, 0.8333, 0.182], ["N", 0.5, 0.0, 0.182], ["N", 0.6667, 0.3333, 0.182], ["N", 0.8333, 0.6667, 0.182], ["N", 0.8333, 0.1667, 0.182], ["Ga", 0.0, 0.5, 0.2243], ["Ga", 0.1667, 0.8333, 0.2243], ["Ga", 0.0, 0.0, 0.2243], ["Ga", 0.1667, 0.3333, 0.2243], ["Ga", 0.3333, 0.6667, 0.2243], ["Ga", 0.3333, 0.1667, 0.2243], ["Ga", 0.5, 0.5, 0.2243], ["Ga", 0.6667, 0.8333, 0.2243], ["Ga", 0.5, 0.0, 0.2243], ["Ga", 0.6667, 0.3333, 0.2243], ["Ga", 0.8333, 0.6667, 0.2243], ["Ga", 0.8333, 0.1667, 0.2243], ["N", 0.1667, 0.6667, 0.2381], ["N", 0.3333, 1.0, 0.2381], ["N", 0.1667, 0.1667, 0.2381], ["N", 0.3333, 0.5, 0.2381], ["N", 0.5, 0.8333, 0.2381], ["N", 0.5, 0.3333, 0.2381], ["N", 0.6667, 0.6667, 0.2381], ["N", 0.8333, 1.0, 0.2381], ["N", 0.6667, 0.1667, 0.2381], ["N", 0.8333, 0.5, 0.2381], ["N", 0.0, 0.8333, 0.2381], ["N", 1.0, 0.3333, 0.2381], ["H", 0.3333, 1.0, 0.2601], ["H", 0.1667, 0.1667, 0.2601], ["H", 0.3333, 0.5, 0.2601], ["H", 0.5, 0.8333, 0.2601], ["H", 0.6667, 0.6667, 0.2601], ["H", 0.6667, 0.1667, 0.2601], ["H", 0.8333, 0.5, 0.2601], ["H", 0.0, 0.8333, 0.2601], ["H", 1.0, 0.3333, 0.2601], ["O", 0.4213, 0.0873, 0.8314], ["Y", 0.4946, 0.2805, 0.6741], ["O", 0.4807, 0.8609, 0.8334], ["O", 0.9313, 0.88, 0.7728], ["Y", 0.986, 0.8284, 0.6714], ["Al", 0.4219, 0.7078, 0.7182], ["Y", 0.9259, 0.0451, 0.8062], ["O", 0.2751, 0.9881, 0.9202], ["Al", 0.5881, 0.2358, 0.8221], ["O", 0.376, 0.0929, 0.774], ["N", 0.459, 0.4514, 0.6498], ["Y", 0.8258, 0.5025, 0.7339], ["O", 0.5097, 0.3546, 0.8111], ["Y", 0.6938, 0.7663, 0.7635], ["O", 0.8038, 0.6271, 0.647], ["O", 0.4272, 0.5937, 0.9101], ["Y", 0.6291, 0.6473, 0.6724], ["Al", 0.2589, 0.9347, 0.707], ["Al", 0.9079, 0.4905, 0.8316], ["Y", 0.4192, 0.7202, 0.8721], ["O", 0.76, 0.0917, 0.6914], ["N", 0.4741, 0.9762, 0.9583], ["O", 0.7021, 0.5032, 0.9168], ["N", 0.5211, 0.2397, 0.9124], ["N", 0.7649, 0.3844, 0.8065], ["O", 0.4644, 0.7711, 0.7551], ["O", 0.6251, 0.1146, 0.797], ["O", 0.3322, 0.6476, 0.9606], ["Y", 0.161, 0.63, 0.6751], ["Al", 0.6399, 0.9873, 0.8198], ["O", 0.8176, 0.9519, 0.7345], ["O", 0.9836, 0.502, 0.6442], ["O", 0.1595, 0.36, 0.6458], ["O", 0.161, 0.0023, 0.8141], ["N", 0.1032, 0.9516, 0.712], ["N", 0.8501, 0.48, 0.8699], ["O", 0.5465, 0.8376, 0.6937], ["Al", 0.6572, 0.384, 0.8854], ["N", 0.0338, 0.0662, 0.9133], ["O", 0.7954, 0.0959, 0.8381], ["N", 0.6731, 0.5443, 0.7604], ["O", 0.9428, 0.245, 0.7879], ["Y", 0.8107, 0.6772, 0.8622], ["O", 0.213, 0.4755, 0.7819], ["Al", 0.3028, 0.425, 0.6709], ["O", 0.8173, 0.0978, 0.8983], ["Y", 0.5198, 0.0739, 0.747], ["Al", 0.9951, 0.9799, 0.7403], ["Al", 0.6816, 0.4923, 0.7971], ["N", 0.7431, 0.2573, 0.7451], ["Y", 0.6532, 0.9898, 0.9335], ["N", 0.1993, 0.3415, 0.9535], ["O", 0.6169, 0.8013, 0.642], ["O", 0.6319, 0.2358, 0.8604], ["Y", 0.3535, 0.6973, 0.7973], ["O", 0.2935, 0.7988, 0.7087], ["O", 0.7597, 0.8131, 0.8912], ["O", 0.9704, 0.9853, 0.8526], ["Y", 0.2524, 0.1929, 0.9242], ["Y", 0.9874, 0.2385, 0.9331], ["O", 0.248, 0.257, 0.6882], ["O", 0.3775, 0.3557, 0.7407], ["O", 0.5656, 0.6536, 0.7212], ["O", 0.0264, 0.0152, 0.6445], ["Al", 0.8361, 0.4851, 0.6632], ["O", 0.246, 0.815, 0.7948], ["Y", 0.3959, 0.4002, 0.8476], ["Al", 0.0978, 0.361, 0.809], ["Y", 0.0155, 0.7569, 0.794], ["Al", 0.5692, 0.3724, 0.9437], ["Al", 0.043, 0.6312, 0.8761], ["O", 0.1288, 0.0255, 0.9684], ["N", 0.506, 0.4925, 0.9576], ["O", 0.1126, 0.743, 0.9593], ["O", 0.8518, 0.1846, 0.6413], ["O", 0.0206, 0.4189, 0.8353], ["N", 0.3975, 0.1161, 0.7111], ["Y", 0.0313, 0.8773, 0.9345], ["Al", 0.2514, 0.161, 0.7194], ["O", 0.9869, 0.7176, 0.9003], ["O", 0.7013, 0.8995, 0.7978], ["O", 0.9625, 0.4005, 0.9134], ["O", 0.1584, 0.8199, 0.6498], ["O", 0.0229, 0.6765, 0.8386], ["Y", 0.8942, 0.5325, 0.9362], ["Al", 0.8282, 0.244, 0.7133], ["O", 0.8103, 0.8542, 0.683], ["O", 0.7823, 0.6548, 0.8152], ["O", 0.2842, 0.1808, 0.8713], ["O", 0.9422, 0.6075, 0.6922], ["Al", 0.5027, 0.8557, 0.6571], ["N", 0.1679, 0.2487, 0.8221], ["Y", 0.4234, 0.0655, 0.8782], ["O", 0.8447, 0.6997, 0.9582], ["Al", 0.7086, 0.1764, 0.6598], ["O", 0.4059, 0.2097, 0.9619], ["O", 0.8155, 0.1513, 0.9613], ["O", 0.7089, 0.3725, 0.9628], ["Al", 0.4357, 0.0958, 0.9406], ["O", 0.6774, 0.3315, 0.6429], ["O", 0.2147, 0.6837, 0.8862], ["Al", 0.5449, 0.4896, 0.7321], ["Y", 0.2965, 0.2347, 0.7831], ["Y", 0.1784, 0.3843, 0.7371], ["O", 0.0037, 0.3034, 0.7083], ["Y", 0.6571, 0.6728, 0.9301], ["Al", 0.3088, 0.9856, 0.8048], ["O", 0.4815, 0.9143, 0.8993], ["N", 0.1292, 0.158, 0.749], ["O", 0.3418, 0.7108, 0.6448], ["O", 0.9773, 0.598, 0.7654], ["Al", 0.7935, 0.2628, 0.783], ["Al", 0.7283, 0.9263, 0.702], ["Al", 0.1511, 0.1012, 0.8449], ["Y", 0.8525, 0.2692, 0.8695], ["Al", 0.3549, 0.5124, 0.945], ["O", 0.6699, 0.8358, 0.9585], ["Al", 0.8934, 0.9929, 0.8868], ["Y", 0.2947, 0.7856, 0.9321], ["N", 0.2927, 0.5424, 0.6992], ["Y", 0.006, 0.1712, 0.6696], ["O", 0.3772, 0.5757, 0.8357], ["O", 0.6002, 0.4881, 0.866], ["O", 0.7733, 0.3244, 0.6867], ["O", 0.6204, 0.46, 0.7005], ["N", 0.5367, 0.0312, 0.6481]]}, "structure_after_r2scan": {"lattice_angstrom": [[9.567, 5.524, 0.0], [-9.567, 5.524, 0.0], [0.0, 0.0, 46.323]], "sites_fractional": [["Ga", 0.9958, 0.4981, 0.605], ["Ga", 0.1627, 0.8286, 0.61], ["Ga", 0.9969, 0.9983, 0.6063], ["Ga", 0.1652, 0.3418, 0.6061], ["Ga", 0.3334, 0.6741, 0.6058], ["Ga", 0.3284, 0.1663, 0.5985], ["Ga", 0.4881, 0.492, 0.6098], ["Ga", 0.6591, 0.83, 0.6048], ["Ga", 0.5044, 0.0095, 0.6079], ["Ga", 0.6663, 0.3335, 0.603], ["Ga", 0.8237, 0.6586, 0.6065], ["Ga", 0.8344, 0.168, 0.6022], ["N", 0.1633, 0.6672, 0.5923], ["N", 0.3286, 0.9975, 0.5935], ["N", 0.1628, 0.1706, 0.5921], ["N", 0.3326, 0.5051, 0.5926], ["N", 0.4975, 0.84, 0.5911], ["N", 0.4972, 0.3331, 0.5915], ["N", 0.6581, 0.6595, 0.593], ["N", 0.8304, 0.9962, 0.5916], ["N", 0.6667, 0.1686, 0.5901], ["N", 0.831, 0.5004, 0.5907], ["N", 0.9956, 0.829, 0.5938], ["N", 0.001, 0.3362, 0.5903], ["Ga", 0.1665, 0.667, 0.5504], ["Ga", 0.3328, 0.9969, 0.55], ["Ga", 0.1642, 0.1675, 0.5491], ["Ga", 0.334, 0.5014, 0.5504], ["Ga", 0.4996, 0.8343, 0.5497], ["Ga", 0.5013, 0.3357, 0.549], ["Ga", 0.6654, 0.6652, 0.5506], ["Ga", 0.8326, 0.9986, 0.5496], ["Ga", 0.666, 0.1661, 0.5489], ["Ga", 0.834, 0.5009, 0.5492], ["Ga", 0.9996, 0.8319, 0.5509], ["Ga", 0.0008, 0.3347, 0.549], ["N", 0.0, 0.5, 0.5358], ["N", 0.1667, 0.8333, 0.5358], ["N", 0.0, 0.0, 0.5358], ["N", 0.1667, 0.3333, 0.5358], ["N", 0.3333, 0.6667, 0.5358], ["N", 0.3333, 0.1667, 0.5358], ["N", 0.5, 0.5, 0.5358], ["N", 0.6667, 0.8333, 0.5358], ["N", 0.5, 0.0, 0.5358], ["N", 0.6667, 0.3333, 0.5358], ["N", 0.8333, 0.6667, 0.5358], ["N", 0.8333, 0.1667, 0.5358], ["Ga", 0.0, 0.5, 0.4936], ["Ga", 0.1667, 0.8333, 0.4936], ["Ga", 0.0, 0.0, 0.4936], ["Ga", 0.1667, 0.3333, 0.4936], ["Ga", 0.3333, 0.6667, 0.4936], ["Ga", 0.3333, 0.1667, 0.4936], ["Ga", 0.5, 0.5, 0.4936], ["Ga", 0.6667, 0.8333, 0.4936], ["Ga", 0.5, 0.0, 0.4936], ["Ga", 0.6667, 0.3333, 0.4936], ["Ga", 0.8333, 0.6667, 0.4936], ["Ga", 0.8333, 0.1667, 0.4936], ["N", 0.1667, 0.6667, 0.4797], ["N", 0.3333, 1.0, 0.4797], ["N", 0.1667, 0.1667, 0.4797], ["N", 0.3333, 0.5, 0.4797], ["N", 0.5, 0.8333, 0.4797], ["N", 0.5, 0.3333, 0.4797], ["N", 0.6667, 0.6667, 0.4797], ["N", 0.8333, 1.0, 0.4797], ["N", 0.6667, 0.1667, 0.4797], ["N", 0.8333, 0.5, 0.4797], ["N", 0.0, 0.8333, 0.4797], ["N", 1.0, 0.3333, 0.4797], ["Ga", 0.1667, 0.6667, 0.4375], ["Ga", 0.3333, 1.0, 0.4375], ["Ga", 0.1667, 0.1667, 0.4375], ["Ga", 0.3333, 0.5, 0.4375], ["Ga", 0.5, 0.8333, 0.4375], ["Ga", 0.5, 0.3333, 0.4375], ["Ga", 0.6667, 0.6667, 0.4375], ["Ga", 0.8333, 1.0, 0.4375], ["Ga", 0.6667, 0.1667, 0.4375], ["Ga", 0.8333, 0.5, 0.4375], ["Ga", 0.0, 0.8333, 0.4375], ["Ga", 1.0, 0.3333, 0.4375], ["N", 0.0, 0.5, 0.4237], ["N", 0.1667, 0.8333, 0.4237], ["N", 0.0, 0.0, 0.4237], ["N", 0.1667, 0.3333, 0.4237], ["N", 0.3333, 0.6667, 0.4237], ["N", 0.3333, 0.1667, 0.4237], ["N", 0.5, 0.5, 0.4237], ["N", 0.6667, 0.8333, 0.4237], ["N", 0.5, 0.0, 0.4237], ["N", 0.6667, 0.3333, 0.4237], ["N", 0.8333, 0.6667, 0.4237], ["N", 0.8333, 0.1667, 0.4237], ["Ga", 0.0, 0.5, 0.3814], ["Ga", 0.1667, 0.8333, 0.3814], ["Ga", 0.0, 0.0, 0.3814], ["Ga", 0.1667, 0.3333, 0.3814], ["Ga", 0.3333, 0.6667, 0.3814], ["Ga", 0.3333, 0.1667, 0.3814], ["Ga", 0.5, 0.5, 0.3814], ["Ga", 0.6667, 0.8333, 0.3814], ["Ga", 0.5, 0.0, 0.3814], ["Ga", 0.6667, 0.3333, 0.3814], ["Ga", 0.8333, 0.6667, 0.3814], ["Ga", 0.8333, 0.1667, 0.3814], ["N", 0.1667, 0.6667, 0.3676], ["N", 0.3333, 1.0, 0.3676], ["N", 0.1667, 0.1667, 0.3676], ["N", 0.3333, 0.5, 0.3676], ["N", 0.5, 0.8333, 0.3676], ["N", 0.5, 0.3333, 0.3676], ["N", 0.6667, 0.6667, 0.3676], ["N", 0.8333, 1.0, 0.3676], ["N", 0.6667, 0.1667, 0.3676], ["N", 0.8333, 0.5, 0.3676], ["N", 0.0, 0.8333, 0.3676], ["N", 1.0, 0.3333, 0.3676], ["H", 0.3333, 1.0, 0.3456], ["H", 0.1667, 0.1667, 0.3456], ["H", 0.3333, 0.5, 0.3456], ["H", 0.5, 0.8333, 0.3456], ["H", 0.6667, 0.6667, 0.3456], ["H", 0.6667, 0.1667, 0.3456], ["H", 0.8333, 0.5, 0.3456], ["H", 0.0, 0.8333, 0.3456], ["H", 1.0, 0.3333, 0.3456], ["Ga", 0.0062, 0.502, 0.0084], ["Ga", 0.1592, 0.825, 0.998], ["Ga", 0.0181, 0.0065, 0.0006], ["Ga", 0.1764, 0.335, 0.9956], ["Ga", 0.3391, 0.6656, 0.0008], ["Ga", 0.3337, 0.1649, 0.0005], ["Ga", 0.5021, 0.4948, 0.9986], ["Ga", 0.6694, 0.8326, 0.9988], ["Ga", 0.4952, 0.9946, 0.9984], ["Ga", 0.6709, 0.3331, 0.0019], ["Ga", 0.8343, 0.6735, 0.9988], ["Ga", 0.8291, 0.1609, 0.0003], ["N", 0.1737, 0.6684, 0.0149], ["N", 0.3268, 0.9931, 0.013], ["N", 0.1754, 0.1773, 0.015], ["N", 0.3364, 0.4983, 0.0136], ["N", 0.5043, 0.8336, 0.0138], ["N", 0.5044, 0.3326, 0.015], ["N", 0.6666, 0.6654, 0.0133], ["N", 0.8412, 0.9987, 0.0126], ["N", 0.6645, 0.1627, 0.0141], ["N", 0.8396, 0.5066, 0.014], ["N", 0.0006, 0.8313, 0.0143], ["N", 0.0028, 0.3309, 0.0121], ["Ga", 0.1702, 0.6699, 0.057], ["Ga", 0.3324, 0.9992, 0.0552], ["Ga", 0.1684, 0.1689, 0.0562], ["Ga", 0.3336, 0.4988, 0.0553], ["Ga", 0.5012, 0.834, 0.0556], ["Ga", 0.4998, 0.3337, 0.0562], ["Ga", 0.666, 0.6663, 0.0554], ["Ga", 0.8343, 0.9986, 0.0553], ["Ga", 0.6654, 0.1653, 0.0559], ["Ga", 0.8323, 0.5016, 0.0568], ["Ga", 0.0002, 0.8329, 0.0559], ["Ga", 0.0013, 0.3305, 0.056], ["N", 0.0, 0.5, 0.0699], ["N", 0.1667, 0.8333, 0.0699], ["N", 0.0, 0.0, 0.0699], ["N", 0.1667, 0.3333, 0.0699], ["N", 0.3333, 0.6667, 0.0699], ["N", 0.3333, 0.1667, 0.0699], ["N", 0.5, 0.5, 0.0699], ["N", 0.6667, 0.8333, 0.0699], ["N", 0.5, 0.0, 0.0699], ["N", 0.6667, 0.3333, 0.0699], ["N", 0.8333, 0.6667, 0.0699], ["N", 0.8333, 0.1667, 0.0699], ["Ga", 0.0, 0.5, 0.1121], ["Ga", 0.1667, 0.8333, 0.1121], ["Ga", 0.0, 0.0, 0.1121], ["Ga", 0.1667, 0.3333, 0.1121], ["Ga", 0.3333, 0.6667, 0.1121], ["Ga", 0.3333, 0.1667, 0.1121], ["Ga", 0.5, 0.5, 0.1121], ["Ga", 0.6667, 0.8333, 0.1121], ["Ga", 0.5, 0.0, 0.1121], ["Ga", 0.6667, 0.3333, 0.1121], ["Ga", 0.8333, 0.6667, 0.1121], ["Ga", 0.8333, 0.1667, 0.1121], ["N", 0.1667, 0.6667, 0.126], ["N", 0.3333, 1.0, 0.126], ["N", 0.1667, 0.1667, 0.126], ["N", 0.3333, 0.5, 0.126], ["N", 0.5, 0.8333, 0.126], ["N", 0.5, 0.3333, 0.126], ["N", 0.6667, 0.6667, 0.126], ["N", 0.8333, 1.0, 0.126], ["N", 0.6667, 0.1667, 0.126], ["N", 0.8333, 0.5, 0.126], ["N", 0.0, 0.8333, 0.126], ["N", 1.0, 0.3333, 0.126], ["Ga", 0.1667, 0.6667, 0.1682], ["Ga", 0.3333, 1.0, 0.1682], ["Ga", 0.1667, 0.1667, 0.1682], ["Ga", 0.3333, 0.5, 0.1682], ["Ga", 0.5, 0.8333, 0.1682], ["Ga", 0.5, 0.3333, 0.1682], ["Ga", 0.6667, 0.6667, 0.1682], ["Ga", 0.8333, 1.0, 0.1682], ["Ga", 0.6667, 0.1667, 0.1682], ["Ga", 0.8333, 0.5, 0.1682], ["Ga", 0.0, 0.8333, 0.1682], ["Ga", 1.0, 0.3333, 0.1682], ["N", 0.0, 0.5, 0.182], ["N", 0.1667, 0.8333, 0.182], ["N", 0.0, 0.0, 0.182], ["N", 0.1667, 0.3333, 0.182], ["N", 0.3333, 0.6667, 0.182], ["N", 0.3333, 0.1667, 0.182], ["N", 0.5, 0.5, 0.182], ["N", 0.6667, 0.8333, 0.182], ["N", 0.5, 0.0, 0.182], ["N", 0.6667, 0.3333, 0.182], ["N", 0.8333, 0.6667, 0.182], ["N", 0.8333, 0.1667, 0.182], ["Ga", 0.0, 0.5, 0.2243], ["Ga", 0.1667, 0.8333, 0.2243], ["Ga", 0.0, 0.0, 0.2243], ["Ga", 0.1667, 0.3333, 0.2243], ["Ga", 0.3333, 0.6667, 0.2243], ["Ga", 0.3333, 0.1667, 0.2243], ["Ga", 0.5, 0.5, 0.2243], ["Ga", 0.6667, 0.8333, 0.2243], ["Ga", 0.5, 0.0, 0.2243], ["Ga", 0.6667, 0.3333, 0.2243], ["Ga", 0.8333, 0.6667, 0.2243], ["Ga", 0.8333, 0.1667, 0.2243], ["N", 0.1667, 0.6667, 0.2381], ["N", 0.3333, 1.0, 0.2381], ["N", 0.1667, 0.1667, 0.2381], ["N", 0.3333, 0.5, 0.2381], ["N", 0.5, 0.8333, 0.2381], ["N", 0.5, 0.3333, 0.2381], ["N", 0.6667, 0.6667, 0.2381], ["N", 0.8333, 1.0, 0.2381], ["N", 0.6667, 0.1667, 0.2381], ["N", 0.8333, 0.5, 0.2381], ["N", 0.0, 0.8333, 0.2381], ["N", 1.0, 0.3333, 0.2381], ["H", 0.3333, 1.0, 0.2601], ["H", 0.1667, 0.1667, 0.2601], ["H", 0.3333, 0.5, 0.2601], ["H", 0.5, 0.8333, 0.2601], ["H", 0.6667, 0.6667, 0.2601], ["H", 0.6667, 0.1667, 0.2601], ["H", 0.8333, 0.5, 0.2601], ["H", 0.0, 0.8333, 0.2601], ["H", 1.0, 0.3333, 0.2601], ["O", 0.4118, 0.0782, 0.8316], ["Y", 0.4901, 0.2727, 0.675], ["O", 0.4693, 0.8526, 0.8337], ["O", 0.9229, 0.8752, 0.7728], ["Y", 0.978, 0.8229, 0.672], ["Al", 0.4154, 0.7063, 0.7185], ["Y", 0.9162, 0.0388, 0.8065], ["O", 0.2675, 0.982, 0.9208], ["Al", 0.577, 0.2275, 0.8221], ["O", 0.3669, 0.0839, 0.7742], ["N", 0.4525, 0.4429, 0.6496], ["Y", 0.8151, 0.4941, 0.7341], ["O", 0.5003, 0.3474, 0.8114], ["Y", 0.6875, 0.7624, 0.7637], ["O", 0.7967, 0.6222, 0.6471], ["O", 0.4195, 0.5907, 0.9106], ["Y", 0.6189, 0.6393, 0.6733], ["Al", 0.2498, 0.9298, 0.7076], ["Al", 0.8977, 0.4844, 0.8312], ["Y", 0.4068, 0.7128, 0.8722], ["O", 0.7619, 0.0894, 0.6907], ["N", 0.4693, 0.971, 0.9584], ["O", 0.6955, 0.4978, 0.9171], ["N", 0.5154, 0.234, 0.9128], ["N", 0.7535, 0.3739, 0.8066], ["O", 0.4557, 0.7752, 0.7552], ["O", 0.6144, 0.1043, 0.797], ["O", 0.3256, 0.6435, 0.9611], ["Y", 0.1546, 0.6243, 0.6756], ["Al", 0.6287, 0.978, 0.8199], ["O", 0.8098, 0.9519, 0.7352], ["O", 0.978, 0.4994, 0.6442], ["O", 0.1552, 0.359, 0.6459], ["O", 0.1523, 0.9964, 0.8143], ["N", 0.0952, 0.9471, 0.7124], ["N", 0.8392, 0.4728, 0.8697], ["O", 0.5405, 0.8408, 0.6948], ["Al", 0.6483, 0.3778, 0.8854], ["N", 0.0277, 0.0639, 0.9129], ["O", 0.7837, 0.0874, 0.8384], ["N", 0.6639, 0.5382, 0.7608], ["O", 0.9326, 0.2376, 0.7883], ["Y", 0.803, 0.6705, 0.8625], ["O", 0.2056, 0.4695, 0.7822], ["Al", 0.298, 0.4198, 0.6709], ["O", 0.8114, 0.0947, 0.8982], ["Y", 0.5084, 0.0581, 0.7475], ["Al", 0.9869, 0.9765, 0.7405], ["Al", 0.6727, 0.4839, 0.7973], ["N", 0.731, 0.2466, 0.7453], ["Y", 0.6469, 0.9834, 0.933], ["N", 0.192, 0.3376, 0.9538], ["O", 0.6137, 0.8007, 0.643], ["O", 0.6205, 0.2293, 0.8605], ["Y", 0.344, 0.6913, 0.7976], ["O", 0.283, 0.7928, 0.709], ["O", 0.7561, 0.8097, 0.8921], ["O", 0.9609, 0.9784, 0.8525], ["Y", 0.2438, 0.1873, 0.9258], ["Y", 0.9814, 0.2373, 0.9323], ["O", 0.2396, 0.2521, 0.6885], ["O", 0.3694, 0.3502, 0.741], ["O", 0.5567, 0.6506, 0.7223], ["O", 0.0148, 0.0114, 0.6454], ["Al", 0.8301, 0.4811, 0.6632], ["O", 0.235, 0.8069, 0.7952], ["Y", 0.3865, 0.3935, 0.8478], ["Al", 0.0883, 0.3543, 0.809], ["Y", 0.0059, 0.7509, 0.7941], ["Al", 0.5629, 0.3666, 0.9437], ["Al", 0.0315, 0.6195, 0.8766], ["O", 0.1193, 0.0239, 0.9673], ["N", 0.4979, 0.4859, 0.9576], ["O", 0.1065, 0.7393, 0.9602], ["O", 0.85, 0.1862, 0.6411], ["O", 0.01, 0.4118, 0.8352], ["N", 0.3898, 0.1103, 0.7116], ["Y", 0.0231, 0.8731, 0.9338], ["Al", 0.2445, 0.157, 0.7199], ["O", 0.9794, 0.7092, 0.901], ["O", 0.6906, 0.8885, 0.7988], ["O", 0.9568, 0.4015, 0.9137], ["O", 0.1505, 0.8161, 0.6498], ["O", 0.0149, 0.6696, 0.839], ["Y", 0.888, 0.5306, 0.9367], ["Al", 0.82, 0.2381, 0.7136], ["O", 0.7998, 0.8401, 0.6852], ["O", 0.776, 0.6445, 0.8157], ["O", 0.2757, 0.1743, 0.8714], ["O", 0.9338, 0.6008, 0.6925], ["Al", 0.4979, 0.8545, 0.6579], ["N", 0.1572, 0.242, 0.8225], ["Y", 0.4118, 0.0598, 0.8783], ["O", 0.8382, 0.6968, 0.9585], ["Al", 0.7061, 0.175, 0.6596], ["O", 0.4021, 0.2034, 0.9625], ["O", 0.811, 0.146, 0.9611], ["O", 0.7036, 0.3709, 0.9633], ["Al", 0.4301, 0.0902, 0.9405], ["O", 0.6752, 0.3299, 0.6428], ["O", 0.2039, 0.6748, 0.8868], ["Al", 0.5357, 0.4854, 0.7327], ["Y", 0.2867, 0.2264, 0.7833], ["Y", 0.1716, 0.3799, 0.7375], ["O", 0.9977, 0.309, 0.7083], ["Y", 0.6496, 0.6669, 0.9299], ["Al", 0.2988, 0.9778, 0.8051], ["O", 0.4714, 0.9077, 0.8995], ["N", 0.1212, 0.1543, 0.749], ["O", 0.3376, 0.7109, 0.6451], ["O", 0.9657, 0.5894, 0.7657], ["Al", 0.782, 0.2531, 0.7832], ["Al", 0.723, 0.9226, 0.7024], ["Al", 0.1418, 0.095, 0.845], ["Y", 0.8412, 0.2624, 0.8687], ["Al", 0.3482, 0.5089, 0.9451], ["O", 0.6628, 0.83, 0.9587], ["Al", 0.8861, 0.9889, 0.8866], ["Y", 0.2861, 0.7791, 0.9319], ["N", 0.2922, 0.5403, 0.6989], ["Y", 0.0019, 0.1724, 0.6703], ["O", 0.3651, 0.5676, 0.8363], ["O", 0.5894, 0.4829, 0.8669], ["O", 0.7626, 0.3177, 0.6871], ["O", 0.611, 0.4557, 0.7011], ["N", 0.5336, 0.0306, 0.6484]]}, "definitions": "The barrier for holes is the channel's valence edge less the insulator's, and that for electrons is the insulator's conduction edge less the channel's. By our own rule, the glass's valence edge passes over one filled level for every 20 anions, which in oxides usually puts it 0.2 to 0.7 eV under the highest, and with nitrogen can put it further. Its conduction edge passes over up to as many empty levels that are spread over fewer than ten atoms.", "run_times": ["r²SCAN and HSE06 on the channel's crystal (4 atoms): 11 s on 16 vCPUs (Intel Xeon).", "melt, quench and vibrations of the glass with PET-MAD, 6 runs (109 atoms): 2,263 to 2,664 s each on 4 vCPUs (AMD EPYC).", "r²SCAN relaxation of the glass in the DFT code, 6 runs (109 atoms): 154 to 628 s each on 16 vCPUs (AMD EPYC, Intel Xeon).", "levels of the glass in the DFT code, once with HSE06 and twice with dielectric-dependent PBE0, 6 runs (109 atoms): 159 to 283 s each on 16 vCPUs (AMD EPYC).", "melt and quench of the insulator on the channel with PET-MAD, 10 runs (294 atoms): 724 to 4,471 s each on 16 vCPUs (AMD EPYC, Intel Xeon).", "r²SCAN relaxation of the stack in the DFT code, 10 runs (384 atoms): 407 to 1,516 s each on 16 vCPUs (AMD EPYC, Intel Xeon)."]}